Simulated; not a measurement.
{"formula": "MnRhIrPt", "space_group": "Pmmm", "property": "plasma frequency and Fermi velocity", "method": {"name": "r²SCAN", "program": "The DFT code and BoltzTraP2 26.3.1", "known_error": "In our tests on 28 metals, its plasma frequencies missed the measured ones by 13% in the median and were mostly too high, most of all in the magnets Fe and FeSn, at 1.7 and 2.6 times the measured."}, "notes": ["BoltzTraP2 interpolated the bands from 5355 irreducible k-points. The sums over the Fermi surface are at 300 K, without spin–orbit coupling. The plasma frequency is Drude's, unscreened. All electrons are taken to have one mean free path λ, which isn't calculated. Correlations that make electrons heavier are left out.", "These are the figures of the magnetic order that is given, and can change much with that order.", "The remaining notes are on the crystal's structure and ground state.", "r²SCAN can give a metal moments that are too large, or that the real one lacks, and can choose the wrong order."], "structure": {"cell": {"a": 3.826, "b": 3.826, "c": 3.873}, "sites": [["Mn", "1a", 0, 0, 0], ["Rh", "1d", 0.5, 0, 0.5], ["Ir", "1f", 0.5, 0.5, 0], ["Pt", "1g", 0, 0.5, 0.5]], "relaxed_in": "r²SCAN", "starting_structure": "a calculated one from the Alexandria database"}, "values": {"plasma_frequency_eV": 4.82, "rms_fermi_velocity_1e5_m_per_s": 4.38, "resistivity_times_mean_free_path_1e-16_ohm_m2": 10.2, "lowest_plasma_frequency_eV": 4.62, "highest_plasma_frequency_eV": 4.96, "resistivity_times_mean_free_path_along_best_axis_1e-16_ohm_m2": 9.77, "resistivity_times_mean_free_path_along_worst_axis_1e-16_ohm_m2": 10.7}, "ground_state": {"method": "r²SCAN", "program": "dft", "energy_above_hull_meV_per_atom": 78, "magnetic_order": "antiferromagnetic"}, "notes_on_the_results": {"notes": ["The plasma frequency is 4.96 eV along b, 4.88 along a and 4.62 along c, with a root mean square of 4.82. On their own k-mesh, these sums have 0.66 states per eV and atom at the Fermi level.", "The resistivity times λ is 9.77 × 10⁻¹⁶ Ω m² along b, 10.2 along a and 10.7 along c, with a harmonic mean of 10.2."]}, "run_times": {"this_property": ["r²SCAN single point with band energies, 21 runs (8 atoms, 800 k-points, spin-polarised): from 16 s (bands at 125 k-points) to 32 s (bands at 320 k-points) on 16 vCPUs, summing to 8.5 min.", "BoltzTraP2, band interpolation and Boltzmann transport, 4 runs (8 atoms, 20 bands): from 8 s (125 irreducible k-points) to 32 s (2,028 irreducible k-points) on 4 vCPUs (AMD EPYC), summing to 62 s.", "BoltzTraP2, band interpolation and Boltzmann transport (8 atoms, 20 bands, 5,355 irreducible k-points): 1.9 min on 32 vCPUs (AMD EPYC).", "Together these used 3.4 vCPU-hours."]}}